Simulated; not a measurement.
{"formula": "C14H10N2OS", "space_group": "Pc", "property": "refractive index and optical absorption", "method": {"name": "r²SCAN+rVV10 by independent particles, moved to HSE06's gap, without excitons, local fields, phonons or spin–orbit coupling", "program": "dft", "known_error": "In our tests on three crystals of molecules or rare-gas atoms the refractive index was 6 to 9% too high, partly because their relaxed cells are denser than the measured ones."}, "notes": ["Local fields, which are strong in a molecule or a molecular ion, would lower the index most along its bonds, and can halve the birefringence, though they hardly changed a carbonate's.", "The onsets rest on HSE06's gap, which is too narrow in such crystals, and leave out excitons, which lower a real edge and so take back much of that error, or reverse it. In our two tests, that gap lay 0.3 and 0.4 eV above the measured edge of absorption.", "Coordinates of k are in the reciprocal axes of the conventional cell.", "The remaining notes are on the crystal's structure and ground state.", "In a crystal of molecules, the gap in r²SCAN+rVV10 was typically 35 to 45% narrower than by G₀W₀ in our tests."], "values": {"refractive_index_at_long_wavelengths": 2.04, "electronic_permittivity": 4.14, "refractive_index_at_589_nm": 2.27, "refractive_index_at_589_nm_by_polarisation": {"at 46° from a": 2.06, "at 22° from c": 2.08, "along b": 2.62}, "birefringence_at_long_wavelengths": 0.391, "birefringence_at_589_nm": 0.568, "abbe_number": null, "onset_of_direct_absorption_at_1_per_μm_eV": 2.66, "onset_above_band_gap_eV": 0.02, "onset_of_direct_absorption_at_10_per_μm_eV": 2.75, "direct_absorption_at_589_nm_per_μm": 0, "efficiency_of_an_ideal_solar_cell_0.5_μm_thick_by_direct_absorption_percent": 9.5}, "structure": {"cell": {"a": 8.489, "b": 6.151, "c": 11.866, "beta": 114.44}, "sites": [["C", "2a", 0, -0.0038, 0], ["C", "2a", 0.0075, 0.0512, 0.8878], ["C", "2a", 0.2412, 0.4816, 0.7035], ["C", "2a", 0.2674, 0.4915, 0.5945], ["C", "2a", 0.3097, 0.3134, 0.7872], ["C", "2a", 0.3625, 0.3329, 0.5667], ["C", "2a", 0.4043, 0.1507, 0.7609], ["C", "2a", 0.4295, 0.1621, 0.6501], ["C", "2a", 0.5608, 0.1456, 0.2876], ["C", "2a", 0.7347, 0.4486, 0.304], ["C", "2a", 0.8237, 0.3097, 0.9869], ["C", "2a", 0.8261, 0.3649, 0.8713], ["C", "2a", 0.9099, 0.1237, 0.0494], ["C", "2a", 0.9199, 0.2327, 0.8239], ["H", "2a", 0.0652, 0.1488, 0.549], ["H", "2a", 0.0824, 0.0482, 0.3523], ["H", "2a", 0.1677, 0.3906, 0.2226], ["H", "2a", 0.2128, 0.3739, 0.0315], ["H", "2a", 0.2924, 0.304, 0.8725], ["H", "2a", 0.3832, 0.3393, 0.4825], ["H", "2a", 0.684, 0.4441, 0.4753], ["H", "2a", 0.7397, 0.4144, 0.2152], ["H", "2a", 0.9029, 0.0813, 0.1358], ["H", "2a", 0.9219, 0.2781, 0.7361], ["O", "2a", 0.7402, 0.4333, 0.0366], ["N", "2a", 0.4788, 0.0238, 0.3356], ["N", "2a", 0.6484, 0.326, 0.3479], ["S", "2a", 0.5492, 0.0591, 0.1412]], "relaxed_in": "r²SCAN+rVV10", "starting_structure": "a measured one from the Crystallography Open Database"}, "ground_state": {"method": "r²SCAN+rVV10", "program": "dft", "energy_above_hull_meV_per_atom": 222, "magnetic_order": "none"}, "notes_on_the_results": {"notes": ["Every transition is moved up by 0.61 eV, which makes the least direct gap 2.66 eV, as in HSE06. That is also its band gap, to within 0.02 eV.", "The transition across r²SCAN+rVV10's least direct gap, at a point near k = (0.2, 0, −0.37), is weak: its Kane energy 2|p|²/m is 0.47 eV, as a mean over polarisations. The first transition at that point whose mean Kane energy is 1 eV or more lies 0.13 eV higher. But absorption is strong just above that gap, so the transition across the least direct gap doesn't describe the edge.", "Some polarisation reaches 1 per μm at 2.66 eV, and at 3.12 eV all of them do, a spread of 0.46 eV. The first polarisation lies at 43° from a and the last at 28° from c, 81° apart.", "Up to 10 eV, the mean ε₂, smoothed by 0.1 eV, has 5 peaks, of which the lowest in energy and the most prominent are 5.6 at 2.9 eV, 5.0 at 3.5 eV, 3.7 at 5.8 eV and 2.4 at 6.7 eV.", "The mean index rises by 0.4014 from 656 to 486 nm, for an Abbe number of 3.2, which doesn't count, since the crystal absorbs at or near those wavelengths.", "Sunlight (AM1.5G) offers 4.6 mA/cm² above the band gap of 2.64 eV, of which a film 500 nm thick on a mirror, with no reflection at its front, absorbs 4.4. With only the radiative loss of a perfect absorber with that gap, a film's efficiency would be 9.5%."]}, "run_times": {"this_property": ["HSE06 single point with band energies (56 atoms, 24 k-points, bands at 7 k-points): 30 s on 32 vCPUs (AMD EPYC).", "r²SCAN+rVV10 single point with independent-particle optics (56 atoms, 36 k-points, 18-point k-mesh for the optics, 224 bands, k·p interpolation between the k-points): 44 s on 16 vCPUs (Intel Xeon).", "r²SCAN+rVV10 single point with independent-particle optics (56 atoms, 36 k-points, 1 k-point for the optics, 73 empty bands): 37 s on 16 vCPUs (AMD EPYC).", "Together these used 38 vCPU-minutes."]}}